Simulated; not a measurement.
{"film": "amorphous In–Ga–Zn oxide (In:Ga:Zn = 5:1:3)", "defect": "one H in an oxygen vacancy", "method": "Plane-wave PAW DFT in VASP 6.6.1, with the potentials In_d, Ga_d_GW, Zn, O and H, at 450 eV, in a periodic amorphous cell of about 72 metal atoms, made self-consistent at the one k-point (¼, ¼, ¼). Each run begins with a rough one in PBEsol, which in a charged cell gives a BRMIX warning, as it starts from neutral atoms. Every run is a single point at a structure that r²SCAN relaxed in our DFT code, in a cell that a learned potential had quenched. A defect's structure is a minimum from a search about one site. It needn't be the lowest there, nor its charge the stable one. The cell has one defect for about 100 O, and a uniform background cancels any charge. Its O are matched to the perfect film's by the least movement, which also names any vacant site, and a distance from the defect is from the nearest of that site and its H. r²SCAN and LAK are meta-GGAs, and HSE06 is a screened hybrid. A shift is a core electron's binding energy, as XPS sees it, less its element's mean in the perfect cell. An initial-state shift has no hole, and is that of the depth of r²SCAN's 1s level, for the metals too. A shift with the hole comes from the cost in total energy of taking an electron from one atom's O 1s, In 3d, Ga 2p or Zn 2p shell and out of the cell, while the valence electrons relax, without spin, and the atoms and the other core electrons are held. That cost less the 1s level's depth is set against its mean over eight O, or two atoms of that metal, drawn at random from the perfect cell, and the difference is added to the initial-state shift. A defect's cell is aligned with the perfect one on the levels of the half of the atoms that lie furthest from the defect. The atoms described are any hydroxyl's O, the nearest metal to any H on metal and, where electrons are trapped, the nearby metal or pair of metals whose spheres gain most s electrons in r²SCAN. Beside an H, those must also match the metals that hold the electrons in our DFT code. If that leaves no O or no metal, the most changed one is added, which is that within 4 Å whose 1s level the defect moves most, up or down. In, Ga and Zn count as bonded to O within 2.65, 2.35 and 2.5 Å, and to H within 2.45, 2.2 and 2.25, and H to O within 1.3.", "film's_making": "The film is modelled by 6 cubic, periodic and stoichiometric cells of 168 atoms, with no surface and no hydrogen of their own. A learned potential cooled each from a melt, at 10 K/ps from 1,900 to 700 K, at no pressure. 2 more of this film's cells were dropped for beginning to crystallise. r²SCAN relaxed the cells to zero pressure, though a cube keeps a shear stress of about 1 GPa, and aged them: it put a vacancy (neutral, and +2) or a proton at each O, or a hydride beside each metal atom, relaxed, undid that and relaxed again, and kept any form that was over 0.04 eV lower with no O–O or metal–metal bond. A wider search can still find lower ones. A sputtered or ALD film isn't made so, and its structure may differ.", "known_errors": "An initial-state shift can have the wrong sign beside a defect: in our first 450 or so defects, r²SCAN's hole added 0.4 to 1.0 eV at a hydroxyl, and took 0.3 to 1.0 eV from a metal with trapped electrons, 0.2 ± 0.1 from a hydride's metal and 0.1 ± 0.2 from an O beside a vacancy. Beside a charged defect that was alone, with no free carriers, the shifts would be roughly 0.2 eV higher for each positive charge and lower for each negative one, which can be 100% of them, and that isn't added. The few drawn atoms leave the zero of the shifts with a hole unsure by about 0.04 eV, or 8% of a shift of 0.5 eV. In five defects' cells, a cutoff of 600 eV or four k-points moved r²SCAN's shifts by at most 0.01 eV, or 2% of their mean size. Between gases, such shifts were within about 5% of those of PySCF with all electrons, though each metal had only two or three gases. No larger cell was tried, and no second code has repeated a film.", "lab_check": "Against hydroxyls' measured O 1s shifts in eight crystalline hydroxides and oxyhydroxides, r²SCAN's were 14% (0.16 eV) off on average, mostly too small, which passes our bar of 25%. LAK's and HSE06's were 12% off. In amorphous InGaZnO₄, ZnGa₂O₄ and ZnAl₂O₄, seven separations of O 1s from a metal's line, less the same in that metal's own oxide, were 92% (0.23 eV) off in r²SCAN, which misses that bar, though the sources themselves scatter by 0.1 to 0.3 eV. The shifts of metal–metal bonds in GaSe and InSe had the right sign and were 33% too small, but are too few for a test. No shift at a vacancy or a hydride was checked.", "series": "XPS shifts: single H atoms in oxygen vacancies in amorphous In–Ga–Zn oxide (In:Ga:Zn = 5:1:3)", "cell": {"name": "cell 5, site 89", "atoms_with_no_defect": "In40 Ga8 Zn24 O96", "side_Å": 12.97, "film's_density_g/cm³": 6.31}, "charge": "+1", "hydrogen_is": "H on metal", "metals_about_the_vacant_site_in_the_perfect_film": "In2Zn2", "atoms_within_4_Å_of_the_defect_or_described_below,_by_their_numbers_in_this_cell,_xyz_in_Å": "the vacant site: 0.77 -0.31 0.30; H 167: 0.00 0.00 0.00; Zn 66: 0.72 1.28 -0.70; Zn 58: -0.40 -1.52 -0.71; O 92: 0.62 -2.28 0.77; In 5: 0.25 -0.70 2.43; In 23: 2.64 -1.73 0.55; O 129: 3.02 0.04 -0.41; O 148: -0.92 2.44 -0.41; Ga 44: -1.92 1.58 0.92; O 162: -0.93 1.09 2.42; O 163: 2.30 -1.22 2.67; O 116: 0.82 1.22 -2.65; O 108: 2.67 1.36 2.05; O 103: -2.29 -1.98 -0.83; O 132: -3.17 0.37 0.25; Ga 40: 3.38 1.63 0.41; O 154: -1.58 -1.76 2.27; Zn 52: -1.35 1.90 -2.32; O 147: 2.19 2.57 -0.69; O 80: 0.12 -2.43 -2.35; O 123: -1.64 -0.08 -2.98; Zn 55: -3.10 -0.28 -1.68; In 18: 0.36 -0.60 -3.55; O 150: 3.25 -2.44 -1.47; In 9: -3.38 -1.65 1.02", "atoms": [{"line": "O 1s of atom 92", "is": "the most changed O within 4 Å", "neighbours_(and_how_many_O_each_metal_has)": "Zn at 1.95 Å (3 O), In at 2.10 Å (5 O), In at 2.28 Å (6 O), In at 2.32 Å (5 O)", "from_the_defect_Å": 2.02, "in_the_perfect_film": "Zn at 2.00 Å (4 O), In at 2.18 Å (6 O), In at 2.22 Å (6 O), In at 2.25 Å (5 O)", "moved_from_there_Å": 0.84, "initial-state_shift_in_r²SCAN_eV": 0.15, "of_which_the_change_from_the_perfect_film_eV": 0.62, "shift_with_the_hole_eV": {"r²SCAN": -0.06, "LAK": -0.07, "HSE06": -0.04}}, {"line": "Zn 2p of atom 66", "is": "the nearest metal to an H on metal", "neighbours": "O at 1.95, 1.95 and 2.03 Å; H at 1.63 Å; nearest metal Zn at 2.70 Å", "from_the_defect_Å": 1.63, "in_the_perfect_film": "O at 1.91, 1.96, 1.96 and 1.98 Å; nearest metal Zn at 2.73 Å", "moved_from_there_Å": 0.15, "initial-state_shift_in_r²SCAN_eV": 0.91, "of_which_the_change_from_the_perfect_film_eV": 0.65, "shift_with_the_hole_eV": {"r²SCAN": 0.55, "LAK": 0.54, "HSE06": 0.57}}], "other_atoms_within_4_Å": {"columns": "the atom (and its neighbours), its distance from the defect in Å, its initial-state shift in r²SCAN, and the change in that from the perfect film, in eV", "rows": ["Zn 58 (3 O and 1 H, was 4 O) 1.73 0.68 0.47", "In 5 (5 O) 2.22 0.48 0.17", "In 23 (5 O, was 6 O) 2.36 0.27 0.14", "O 129 (InGaZn, was InGaZn2) 2.39 0.18 -0.44", "O 148 (GaZn3) 2.64 0.37 -0.26", "Ga 44 (4 O) 2.65 0.05 0.10", "O 162 (InGaZn) 2.81 0.41 -0.06", "O 163 (In4) 2.97 0.29 0.03", "O 116 (In2Zn2) 3.03 -0.09 0.00", "O 108 (In2Ga) 3.08 0.04 -0.12", "O 103 (In2Zn2) 3.14 -0.22 -0.05", "O 132 (InGaZn2) 3.21 0.25 0.09", "Ga 40 (4 O) 3.26 0.14 -0.07", "O 154 (In4) 3.28 0.14 0.12", "Zn 52 (5 O) 3.29 -0.12 -0.05", "O 147 (InGaZn2) 3.36 0.66 -0.17", "O 80 (In3Zn) 3.38 -0.05 0.03", "O 123 (In2Zn2) 3.40 -0.44 -0.05", "Zn 55 (4 O) 3.54 -0.34 -0.06", "In 18 (5 O) 3.62 -0.20 -0.01", "O 150 (In2Zn2) 3.72 0.14 -0.08", "In 9 (6 O) 3.89 -0.44 -0.01"]}, "initial-state_shifts_in_r²SCAN_of_the_cell's_95_O": {"mean_change_from_the_perfect_film_of_the_14_within_4_Å_eV": -0.02, "greatest_eV": {"here": 0.94, "at_the_same_sites_in_the_perfect_film": 0.98}, "number_over_+0.8_eV": {"here": 1, "at_the_same_sites_in_the_perfect_film": 2}}, "rough_addition_to_the_shifts_beside_the_defect_if_it_were_alone,_with_no_background_or_free_carriers,_as_a_point_charge_in_the_film's_calculated_static_permittivity_eV": 0.18, "mean_seconds_for_one_hole_on_16_vCPUs,_with_the_last_two_starting_from_r²SCAN's_orbitals": {"the start in PBEsol": 334, "r²SCAN": 536, "LAK": 602, "HSE06": 3272}, "run_times": ["r²SCAN ground state, with core levels and field gradients, in VASP, 2 runs (168 atoms): 826 to 848 s each on 16 vCPUs (AMD EPYC, Intel Xeon).", "single points with a core hole in r²SCAN, then LAK, then HSE06, in VASP, 2 runs (168 atoms): 4,627 to 4,864 s each on 16 vCPUs (AMD EPYC).", "LAK ground state, with core levels and field gradients, in VASP (168 atoms): 515 s on 16 vCPUs (AMD EPYC).", "HSE06 ground state, with core levels and field gradients, in VASP (168 atoms): 1,914 s on 16 vCPUs (Intel Xeon)."]}